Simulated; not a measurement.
{"formula": "Pd2Pt7CuSb2", "space_group": "Cmmm", "property": "orbital make-up of the electronic states", "method": {"name": "r²SCAN, with Löwdin's projections of the states", "program": "our DFT code", "known_error": "In our tests on 61 crystals, our DFT code and VASP agreed within 0.05 eV on a centre and 1 point on a share nine times in ten, but another choice of orbitals often changes a share by 10 to 60% of itself, and typically moves a centre by 0.1 eV, or by 0.3 for an early metal's d and 0.7 for a metal's p."}, "notes": ["Our DFT code projects the states on free atoms' orbitals, made orthogonal by Löwdin's method, and our own script averages over energy, so counts and shares are approximate.", "A shell's centre is the mean energy of the middle 80% of its filled states, over all its element's atoms, and its marks are the means around their 10% and 90% points. Its count includes its share of the bonds, so a formally empty shell has one too.", "Energies are from the Fermi level, and states are counted down to −12 eV, or −17 for Sb 5s and Sb 5p. A shell may have gaps between its marks, so its centre is a mean and needn't be a level. Weight in a distant band can pull a mark far out, and the centre too.", "Densities of states are of both spins, and are converged to about 5%, except beside narrow peaks and in dips. Those at the Fermi level are averaged over about 0.1 eV, so beside a steep edge they take in its tail.", "The rest of the states lies in shells that aren't named, such as most elements' outer s, or in no orbital, as between the atoms. Most metals' empty p shells aren't projected on, so their neighbours' counts and shares take in part of that weight.", "These states are calculated without spin–orbit coupling, which would split Pt 5d and Sb 5p."], "structure": {"cell": {"a": 5.536, "b": 5.69, "c": 12.367}, "sites": [["Pd", "4k", 0, 0, 0.315], ["Pt", "2a", 0, 0, 0], ["Pt", "4j", 0, 0.2482, 0.5], ["Pt", "8m", 0.25, 0.25, 0.1519], ["Cu", "2b", 0.5, 0, 0], ["Sb", "4l", 0, 0.5, 0.3118]], "relaxed_in": "r²SCAN", "starting_structure": "a calculated one from the Alexandria database"}, "values": {"filled_shells": {"Pd 4d": {"electrons_per_atom": 9.3, "centre_eV": -3.18, "lower_mark_eV": -5.5, "upper_mark_eV": -1.2}, "Pt 5d": {"electrons_per_atom": 9.0, "centre_eV": -3.27, "lower_mark_eV": -5.7, "upper_mark_eV": -0.9}, "Cu 3d": {"electrons_per_atom": 9.7, "centre_eV": -2.19, "lower_mark_eV": -3.9, "upper_mark_eV": -0.9}, "Sb 5s": {"electrons_per_atom": 1.6, "centre_eV": -10.04, "lower_mark_eV": -11.9, "upper_mark_eV": -1.8}, "Sb 5p": {"electrons_per_atom": 3.1, "centre_eV": -5.08, "lower_mark_eV": -7.2, "upper_mark_eV": -1.4}}, "states_at_the_fermi_level_per_eV_per_atom": 0.65, "mean_states_per_eV_per_atom_in_ranges_from_the_fermi_level": {"−1.5 to 0 eV": 1.11, "−0.3 to 0 eV": 0.68, "0 to 0.3 eV": 0.6, "0 to 1.5 eV": 0.42}, "shares_at_the_fermi_level_percent": {"Pt 5d": 71, "Pd 4d": 8, "Sb 5p": 7, "Cu 3d": 3, "Sb 5s": 2, "the rest": 9}, "states_at_the_fermi_level_per_eV_per_atom_of_its_element": {"Pd 4d": 0.33, "Pt 5d": 0.79, "Cu 3d": 0.21, "Sb 5s": 0.081, "Sb 5p": 0.29}}, "ground_state": {"method": "r²SCAN", "program": "our DFT code", "energy_above_hull_meV_per_atom": 76, "magnetic_order": "none"}, "notes_on_the_results": {"notes": ["Within 1.5 eV of the Fermi level the density of states, per eV and atom and averaged over about 0.1 eV, is highest (1.70) at −1.45 eV. Within 1.5 eV of the Fermi level it is lowest (0.32) at +1.00 eV."]}, "run_times": {"this_property": ["Our DFT code, r²SCAN single point with density of states (12 atoms, 243 k-points, 1,734-point k-mesh for the density of states): 22 s on 16 vCPUs (AMD EPYC)."]}}